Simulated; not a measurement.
{"what": "Modifying a surface, as before an etch: added H, on bare Si₀.₅Ge₀.₅(100), with buckled dimers (p(2×2))", "coverage": "2 H atoms in the cell, which is 1.6 per nm², or 1/4 for each (1×1) cell of the unreconstructed face", "series": "The coverage changes, through 2, 4, 6, 8, 10, 12 and 16 in the cell.", "method": "Plane-wave PAW DFT in our DFT code, with a smooth cutoff centred on 570 eV, a Γ-centred 3×3 mesh, a dipole correction, and Gaussian smearing of 0.02 eV, extrapolated to zero. Slabs and gases were relaxed in r²SCAN+rVV10. RPBE, rev-vdW-DF2 and HSE06 are single points on the r²SCAN+rVV10 structures and lattice, and of those only rev-vdW-DF2 has dispersion. The cell keeps the untreated lattice, so a modified layer can be strained. Energies have no zero-point, thermal or spin–orbit terms, and none is a barrier. Each slab's energy had a search for lower electronic states, spin-polarised ones included (a lighter one in HSE06). Each gas is the lowest of a few shapes, in each functional's own lowest spin, which needn't be the measured ground state.", "starting_surface": "Ge₂₈H₁₆Si₂₈, over 122.5 Å². The slab was cut from the bulk crystal, with 7 atomic layers and an H-capped back. The lowest 2 layers and their H are held. The alloy is one random arrangement, with each layer half Ge and every dimer Si–Ge, whereas Ge gathers at a real face.", "search": "Basin hopping with short anneals, on the learned potentials PET-MAD-XS and PET-MAD-S (1.6), which have no spin, tried 4,172 structures, with the added atoms on the surface, in its bonds and beneath it. The surface's own atoms could move, but none was added or lost. A structure didn't count if a molecule had come off (but for a hydride that hydrogen bonds hold), if two like added atoms had bonded, if one lay among the held atoms, or if it stood over 6 Å above the starting top. Nor did a plain overlayer beneath which Si and Ge had changed places, though in r²SCAN+rVV10 two such exchanges together lowered the bare face's mean reaction energies with H, F, Cl and Br by 1 to 14% (0.06 to 0.77 eV a cell). DFT calculated 11 of them and relaxed 9, with PET-MAD-S choosing the optimiser's steps. The lowest in this cell needn't be the real surface's form, nor one that it can reach.", "known_errors": "This kind's check against measurements passed for structures, and missed for energies and levels. In r²SCAN+rVV10, 25 bond lengths of adatoms on metals, Si and Ge were off by a mean 1.3% (0.03 Å), and the commonest site was right in all 30 layers, though for I on Ni(100) the lowest structure was a rebuilt one, and not the measured overlayer. It overbound H, O, Cl and I on metals by a mean 12% of the bond to the free atom (0.41 eV in 14 cases, against a mark of 8%), and by 28% in the four with a halogen. On those 14, rev-vdW-DF2 erred by 12% and RPBE by 5%. They take the lowest calculated coverage, which can be below the measured one. In r²SCAN+rVV10, eight changes of a work function, ionisation energy or electron affinity were off by a mean 38% (0.51 eV, against a mark of 25%), and 11 of 12 measured signs were right. The largest error was 87% (2.6 eV), for O on diamond, where the search found a rebuilt layer that the real surface needn't have. No binding energy was checked on a semiconductor. Against nine measured enthalpies of reactions among main-group gases, the bare electronic energies were off by a mean 2% (0.16 eV) in r²SCAN+rVV10, 8% in RPBE, 5% in rev-vdW-DF2 and 2% in HSE06. Against four of tungsten's fluorides, which also lack spin–orbit coupling, r²SCAN+rVV10 overbound by a mean 7% (0.9 eV). Removal energies haven't been checked against measurements, and aren't etch rates. They can jump by several eV between coverages, with how well the hole heals. Of about 1,600 whose remaining atoms another calculation also reached, a fifth were over 10% lower with the rest in its lowest known form. RPBE's removal energies can be far below the others'. In one test each on Si, TiN and HfO₂, relaxing the slabs in RPBE at its own volume raised them by 1, 5 and 19% (up to 0.65 eV), which closed under a fifth of that difference. A second search, twice as hard and from another seed, ended over 0.05 eV a cell above or below the first in 3 of 78 plain overlayers, and in 33 of 76 rebuilt layers. Those 33 differed by a median 3% of the mean reaction energy (0.04 eV), and four by over 10%. On the same structures and one k-point, VASP differed from our DFT code by a mean 0.7% in both 173 reaction energies (0.01 eV) and 100 removal energies (0.03 eV).", "lowest_structure_in_r²SCAN+rVV10": "The added atoms lie on the surface, and break none of its back bonds.", "reaction_energies_eV (negative is downhill)": [{"reaction": "1/2 H₂(g) → H(surface)", "mean_from_the_starting_surface": {"r²SCAN+rVV10": -0.8, "RPBE": -0.54, "rev-vdW-DF2": -0.61, "HSE06": -0.79}, "methods_on_its_sign": "they agree"}, {"reaction": "H(g) → H(surface)", "mean_from_the_starting_surface": {"r²SCAN+rVV10": -3.13, "RPBE": -2.83, "rev-vdW-DF2": -3.04, "HSE06": -3.06}, "methods_on_its_sign": "they agree"}], "taking_off_an_atom": {"about": "The energy to take one atom of the surface into the gas, alone or with ligands from within 5 Å. PET-MAD-S ranked up to 12 unlike atoms that have enough within that reach, mostly with only their own and the nearest others, and DFT relaxed what the easiest of those left behind. That had no further search, so each value is an upper bound on its reaction's energy in this cell. A lone atom was taken from a modified site. Bonds and moves are net changes, since a like atom can drop into the hole. Only these products were tried.", "from_this_surface": [{"leaves_as": "SiH(g)", "its_unpaired_electrons_in_r²SCAN+rVV10": 1, "energy_eV": {"r²SCAN+rVV10": 5.8, "RPBE": 4.84, "rev-vdW-DF2": 5.2, "HSE06": 5.65}, "methods_on_the_sign": "they agree", "bonds_cut": {"Ge–Si": 2, "Si–Si": 1, "Ge–H": 1}, "its_ligands": "It had none of its 1 ligand, and took 1 from other atoms.", "atoms_tried": 7, "largest_move_of_the_rest_Å": 0.65}, {"leaves_as": "GeH(g)", "its_unpaired_electrons_in_r²SCAN+rVV10": 1, "energy_eV": {"r²SCAN+rVV10": 5.82, "RPBE": 4.74, "rev-vdW-DF2": 5.17, "HSE06": 5.73}, "methods_on_the_sign": "they agree", "bonds_cut": {"Ge–Ge": 1, "Ge–Si": 2}, "its_ligands": "It had 1 of its 1 ligand already.", "atoms_tried": 8, "largest_move_of_the_rest_Å": 1.46, "doubts": ["Some of these results are doubtful; see the notes after them."], "notes_on_the_results": {"doubts": ["It has little or no gap in r²SCAN+rVV10, and the mesh was chosen for a slab with one."]}}], "from_the_starting_surface": [{"leaves_as": "Si(g)", "its_unpaired_electrons_in_r²SCAN+rVV10": 2, "energy_eV": {"r²SCAN+rVV10": 5.72, "RPBE": 4.77, "rev-vdW-DF2": 5.21, "HSE06": 5.53}, "methods_on_the_sign": "they agree", "bonds_cut": {"Ge–Si": 3}, "atoms_tried": 8, "largest_move_of_the_rest_Å": 0.72}, {"leaves_as": "Ge(g)", "its_unpaired_electrons_in_r²SCAN+rVV10": 2, "energy_eV": {"r²SCAN+rVV10": 5.24, "RPBE": 4.19, "rev-vdW-DF2": 4.74, "HSE06": 4.98}, "methods_on_the_sign": "they agree", "bonds_cut": {"Ge–Ge": 3, "Ge–Si": 1}, "net_bonds_gained_by_the_rest": {"Ge–Si": 1}, "atoms_tried": 8, "largest_move_of_the_rest_Å": 2.6}]}, "the_modified_layer": {"about": "All in r²SCAN+rVV10, as means over each group. For the surface's own atoms, two numbers are the values before and after the modification. Bonds are judged by distance. A back bond joins two of the starting surface's atoms, other than H and terminal groups, and counts as broken once it's 25% longer or another atom has gone into it. ICOHP (more negative for a stronger covalent bond, and not a bond energy) and the bond order ICOBI come from our DFT code's own, still provisional projection, and compare only between bonds of the same elements. Bader's charges are left out where their basins are in doubt. Löwdin's depend on the projection, and show only trends.", "added_atoms": [{"atoms": "1 H, bonded to 1 Si", "height_over_those_Å": 1.41, "Bader_charge_e": -0.67, "Löwdin_charge_e": -0.04, "H–Si": {"length_Å": 1.493, "ICOHP_eV": -6.08, "ICOBI": 0.93}}, {"atoms": "1 H, bonded to 1 Ge", "height_over_those_Å": 1.42, "Bader_charge_e": -0.3, "Löwdin_charge_e": -0.01, "H–Ge": {"length_Å": 1.535, "ICOHP_eV": -6.06, "ICOBI": 0.93}}], "lowest_and_highest_added_atom_over_the_starting_top_Å": [0.96, 1.03], "mean_distance_to_the_nearest_like_added_atom_Å": {"H": 3.52}, "the_surface's_atoms": [{"atoms": "1 Ge, bonded to 1 H of the added atoms", "rise_Å": -0.38, "Bader_charge_e": [0.03, 0.17], "change_of_Löwdin_charge_e": 0.21, "back_bonds_an_atom": {"before": 3.0, "kept": 3.0}, "kept_back_bonds": {"to": "Ge, Si", "length_Å": [2.49, 2.437], "ICOHP_eV": [-4.73, -5.11], "ICOBI": [0.894, 0.9]}}, {"atoms": "1 Si, bonded to 1 H of the added atoms", "rise_Å": 0.44, "Bader_charge_e": [0.02, 0.83], "change_of_Löwdin_charge_e": -0.07, "back_bonds_an_atom": {"before": 3.0, "kept": 3.0}, "kept_back_bonds": {"to": "Ge, Si", "length_Å": [2.379, 2.398], "ICOHP_eV": [-5.58, -5.29], "ICOBI": [0.984, 0.917]}}], "broken_back_bonds_in_the_cell": 0}, "levels_eV": {"about": "The edges are the highest filled and lowest empty levels on the mesh, from the vacuum over the top face. The whole slab's are often states of its untreated back, so the upper half's take only levels with a third or more of their weight above about the starting slab's middle, and can jump by 1 eV or more as a level crosses that share. They are a thin slab's, which may be surface states, and aren't the bulk's ionisation energy or electron affinity.", "edges": {"r²SCAN+rVV10": {"before": {"whole_slab": [-5.28, -4.82], "upper_half": [-5.28, -4.82]}, "after": {"whole_slab": [-5.18, -4.66], "upper_half": [-5.18, -4.66]}}, "HSE06": {"before": {"whole_slab": [-5.42, -4.61], "upper_half": [-5.42, -4.61]}, "after": {"whole_slab": [-5.33, -4.45], "upper_half": [-5.33, -4.45]}}}, "rise_of_the_vacuum_level_over_the_held_atoms'_potential": {"r²SCAN+rVV10": -0.07, "RPBE": -0.04, "rev-vdW-DF2": -0.04, "HSE06": -0.05}}, "other_structures": {"others_that_r²SCAN+rVV10_relaxed_to_within_0.01_to_0.2_eV_a_cell": 3, "some_with_other_sites_or_bonds (which needn't be the next lowest)": [{"r²SCAN+rVV10_energy_above_this_one_eV_a_cell": 0.05, "added_atoms": "2 H bonded to 1 Si. Broken bonds of the surface's own: 0."}, {"r²SCAN+rVV10_energy_above_this_one_eV_a_cell": 0.87, "added_atoms": "1 H bonded to 1 Ge and 1 Si; 1 H bonded to 1 Si. Broken bonds of the surface's own: 1."}]}, "structure": {"about": "Relaxed in r²SCAN+rVV10, in Cartesian Å, and without its 48 deepest atoms.", "cell": [[11.067, 0.0, 0.0], [0.0, 11.067, 0.0], [0.0, 0.0, 29.0]], "added": ["H 2.83 2.48 12.57", "H 5.36 0.03 12.50"], "others": ["Ge 7.89 3.24 11.53", "Ge 8.68 7.84 11.50", "Ge 2.41 8.81 11.48", "Ge 3.29 2.09 11.15", "Si 5.05 0.41 11.09", "Si 10.37 6.26 10.68", "Si 6.29 4.85 10.67", "Si 0.67 10.30 10.63", "Ge 1.42 7.04 10.01", "Ge 6.89 1.50 9.99", "Si 9.66 9.52 9.99", "Ge 4.17 4.05 9.96", "Ge 9.59 4.16 9.89", "Si 7.05 6.91 9.88", "Si 4.04 9.73 9.87", "Si 1.46 1.28 9.80", "Ge 8.34 11.06 8.67", "Si 5.53 8.31 8.66", "Ge 2.72 5.49 8.60", "Si 0.03 2.76 8.57", "Ge 11.06 8.32 8.39", "Si 8.28 5.54 8.37", "Ge 5.57 2.75 8.37", "Si 2.80 11.03 8.35"]}, "run_times": ["r²SCAN+rVV10 relaxation of the starting surface in our DFT code, with other functionals' single points (72 atoms): 2,432 s on 16 vCPUs (Intel Xeon).", "r²SCAN+rVV10 relaxations of a gas in our DFT code, with other functionals' single points, 6 runs (1 to 2 atoms): 29 to 682 s each on 8 vCPUs (AMD EPYC).", "r²SCAN+rVV10 relaxations with the treatment undone, in our DFT code (72 atoms): 304 s on 16 vCPUs (AMD EPYC).", "r²SCAN+rVV10 relaxations of the surfaces that products leave behind, in our DFT code, with other functionals' single points, 3 runs (71 to 72 atoms): 6,464 to 9,270 s each on 16 vCPUs (AMD EPYC, AMD EPYC 9755).", "HSE06 single points in our DFT code, from r²SCAN+rVV10's states, 2 runs (71 to 74 atoms): 4,249 to 5,764 s each on 32 vCPUs (AMD EPYC 9755, Intel Xeon).", "basin hopping on the learned potentials PET-MAD-XS and PET-MAD-S (1.6), 2 runs (74 atoms): 677 to 904 s each on 16 vCPUs (AMD EPYC).", "r²SCAN+rVV10 relaxations of a coverage's candidates in our DFT code, with other functionals' single points (74 atoms): 2,551 s on 16 vCPUs (AMD EPYC).", "HSE06 single points in our DFT code, from r²SCAN+rVV10's states (72 atoms): 46 s on one H100."]}